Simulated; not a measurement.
{"formula": "RhCu5Au4", "space_group": "P4/mmm", "property": "electric field gradients and quadrupole couplings", "method": {"name": "r²SCAN", "program": "dft", "known_error": "These runs use the DFT code's usual PAW data, as the ground state did."}, "notes": ["The gradients are for atoms at rest. Vzz is the tensor's principal value of largest size. A coupling is the size of eQVzz/h, for the isotope's tabulated quadrupole moment Q (Stone, IAEA, INDC(NDS)-0833, 2021). A site's number counts its element's sites in the structure's order.", "Spin–orbit coupling is left out, which can move the gradients at and beside Au. In our tests it moved some heavy elements' by next to nothing, and Bi's in Bi₂Se₃ by over half.", "The gradients are those of the magnetic state, whose order, uneven filling of the orbitals or slight distortion can give a site a gradient or an asymmetry that the structure's symmetry forbids. Where it makes a site's atoms differ, the largest is given. An NQR line leaves out the hyperfine field of that order, which would split it.", "The remaining notes are on the crystal's structure and ground state.", "The magnetic orders were compared without spin–orbit coupling, which is strong on Rh, and can change which is lowest.", "r²SCAN can give a metal moments that are too large, or that the real one lacks, and can choose the wrong order."], "caution": "Some of these results are doubtful; see the notes after them.", "values": {"sites": {"Rh": {"Vzz_1e21_V_per_m2": -3.61, "asymmetry": 0.0}, "Cu1": {"Vzz_1e21_V_per_m2": -0.97, "asymmetry": 0.0, "isotope": "63Cu", "quadrupole_coupling_size_MHz": 5.16, "highest_NQR_line_MHz": 2.58}, "Cu2": {"Vzz_1e21_V_per_m2": -0.52, "asymmetry": 0.0, "isotope": "63Cu", "quadrupole_coupling_size_MHz": 2.76, "highest_NQR_line_MHz": 1.38}, "Cu3": {"Vzz_1e21_V_per_m2": -0.94, "asymmetry": 0.0, "isotope": "63Cu", "quadrupole_coupling_size_MHz": 5.01, "highest_NQR_line_MHz": 2.5}, "Au1": {"Vzz_1e21_V_per_m2": 4.79, "asymmetry": 0.0, "Vzz_axis": "along c", "isotope": "197Au", "quadrupole_coupling_size_MHz": 63.3, "highest_NQR_line_MHz": 31.7}, "Au2": {"Vzz_1e21_V_per_m2": 7.43, "asymmetry": 0.0, "Vzz_axis": "along c", "isotope": "197Au", "quadrupole_coupling_size_MHz": 98.3, "highest_NQR_line_MHz": 49.2}}}, "structure": {"cell": {"a": 2.826, "c": 17.736}, "sites": [["Rh", "1a", 0, 0, 0], ["Cu", "1d", 0.5, 0.5, 0.5], ["Cu", "2h", 0.5, 0.5, 0.0916], ["Cu", "2h", 0.5, 0.5, 0.2953], ["Au", "2g", 0, 0, 0.1932], ["Au", "2g", 0, 0, 0.3978]], "relaxed_in": "r²SCAN", "starting_structure": "a calculated one from the Alexandria database"}, "ground_state": {"method": "r²SCAN", "program": "dft", "energy_above_hull_meV_per_atom": 29, "magnetic_order": "antiferromagnetic", "kind_of_order_is_decided_in_this_method": false}, "notes_on_the_results": {"notes": ["At Au1, a coarser mesh of k-points changes the gradient by 8%.", "By Löwdin's projections in the DFT code, Au1's d orbitals hold 9.75 electrons, and dxy + dx²−y² − (dxz + dyz)/2 − dz² is −0.01, with z along the axis of Vzz; Au2's d orbitals hold 9.75 electrons, and dxy + dx²−y² − (dxz + dyz)/2 − dz² is −0.02, with z along the axis of Vzz. These counts move charge from anions to cations, so they compare only between sites with like neighbours, and to about 0.03 electron. A positive imbalance makes Vzz more positive, but uneven p orbitals, which aren't counted, often outweigh it.", "The gradient at Au1 and Au2 is less sure than the known error says. Those of linear gold(I) were 11 to 38% too small, and those of square-planar gold(III) up to 1.9 mm/s off, most of all where the measured one is near zero.", "At Rh, Cu1, Cu2 and Cu3, a coarser mesh of k-points may change the gradient by up to a quarter, or by 0.04 × 10²¹ V/m² where it is small.", "The remaining notes are on the crystal's structure and ground state.", "The magnetic order is undecided, since the lowest states are too close to rank with confidence."]}, "run_times": {"this_property": ["r²SCAN single point with electric field gradients (20 atoms, 648 k-points, spin-polarised): 1.7 min on 16 vCPUs (Intel Xeon).", "r²SCAN single point with electric field gradients on a coarser k-mesh as a check (20 atoms, 324 k-points, spin-polarised): 51 s on 16 vCPUs (Intel Xeon).", "r²SCAN single point (20 atoms, 288 k-points, spin-polarised): 82 s on 16 vCPUs (AMD EPYC).", "Together these used 62 vCPU-minutes."]}}